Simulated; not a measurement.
{"formula": "Ti3Ir4Zn", "space_group": "Pmma", "property": "Bader charges", "method": {"name": "r²SCAN, with Bader's analysis of the density", "program": "our DFT code", "known_error": "In our tests on over 100 crystals, our DFT code's and VASP's mean charges of an element differed by 0.01 e in the median, and by about 0.3 e at most, in perchlorates, where our DFT code's match a calculation with all the electrons."}, "notes": ["A Bader charge is not an oxidation state: in a salt it's usually smaller, and in an alloy it also counts how the atoms share the space.", "Our own script averages the atoms' charges, and gives any maximum of the density on a bond between two like atoms of a non-metal or metalloid to those atoms.", "Electrons between the atoms, as in an electride, count as an atom's unless the density has a maximum there.", "The values leave out spin–orbit coupling."], "structure": {"cell": {"a": 8.871, "b": 5.883, "c": 4.46}, "sites": [["Ti", "2a", 0, 0, 0], ["Ti", "2e", 0.25, 0, 0.4573], ["Ti", "2f", 0.25, 0.5, 0.4413], ["Ir", "4h", 0, 0.2471, 0.5], ["Ir", "4k", 0.25, 0.2506, 0.9441], ["Zn", "2b", 0, 0.5, 0]], "relaxed_in": "r²SCAN", "starting_structure": "a calculated one from the Alexandria database"}, "values": {"mean_charges_e": {"Ti": 1.58, "Ir": -1.3, "Zn": 0.47}, "mean_basin_volumes_Å3": {"Ti": 8.7, "Ir": 20.0, "Zn": 10.5}}, "ground_state": {"method": "r²SCAN", "program": "our DFT code", "energy_above_hull_meV_per_atom": 57, "magnetic_order": "none"}, "run_times": {"this_property": ["Our DFT code, r²SCAN single point with Bader charges (16 atoms, 378 k-points): 22 s on 16 vCPUs (AMD EPYC)."]}}